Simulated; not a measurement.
{"formula": "CoNi14As", "space_group": "Amm2", "property": "relaxed structure and formation energy", "method": {"name": "r²SCAN", "program": "dft", "known_error": "On magnetic metals in our tests, it missed measured formation enthalpies by 0.08 eV per atom and volumes by 2% on average. Its competing phases and elements may have used any of our builds. Put on one zero, their energies agreed within 0.13 meV per atom in nine of ten, but about one magnetic run in fifty ended in another state."}, "notes": ["A learned potential took the relaxation's first steps, and DFT finished it. No distortion of lower symmetry was looked for, except any that an order of spins or orbitals brings, so the crystal may be unstable against one.", "The hull is built from a list of measured and predicted phases of these elements, in the same method. Most of those were relaxed by a learned potential and then loosely by DFT, which in a few left the potential's cell as it was.", "In our tests the cohesive energies of 22 transition metals missed by 0.4 eV per atom on average, and a compound carries its elements' errors in proportion.", "The states at the Fermi level are averaged over about 0.1 eV.", "A label such as Ni1 counts that element's sites, in the structure's order.", "Our list of phases has no other structure of this formula, so none was compared.", "r²SCAN puts the magnetic metals Cr, Fe and Co too low in energy beside many of their compounds, so one that has been made can seem unstable, most of all where that element is among its competing phases. In our tests, the formation energies of CoSb, Co₂P, Zr₂Co, HfCo₂, FeGe, FeSi and Cr₃Si lay about 0.1 to 0.2 eV per atom above measured ones, but those of Pt's alloys with Cr or Fe (CrPt₃, FePt, FePt₃ and Fe₃Pt) lay about as far below.", "r²SCAN can give a metal moments that are too large, or that the real one lacks, and can choose the wrong order."], "values": {"formation_energy_eV_per_atom": 0.002, "energy_above_hull_meV_per_atom": 53, "cohesive_energy_eV_per_atom": 4.54, "band_gap_eV": 0.0, "states_at_fermi_level_per_eV_per_atom": 1.07, "unenhanced_sommerfeld_coefficient_mJ_per_K2_per_mol_of_atoms": 2.53, "density_g_per_cm3": 9.24, "volume_Å3_per_atom": 10.73, "magnetic_order": "ferromagnetic", "kind_of_order_is_decided_in_this_method": true, "net_moment_μB_per_formula_unit": 10.84, "dimensions_of_bonding": 3, "is_polar": true, "nearest_neighbours_Å": {"Ni–Ni": 2.45, "Co–Ni": 2.46, "Co–As": 2.47}, "neighbours": {"Co": "10 Ni (2 at 2.46, 2 at 2.47 and 6 at 2.49 Å) and 2 As at 2.47 Å", "Ni1, Ni2 and Ni6": "12 Ni at 2.46 to 2.48 Å [anticuboctahedron]", "Ni3": "11 Ni at 2.46 to 2.50 Å and 1 As at 2.49 Å", "Ni4": "11 Ni at 2.46 to 2.49 Å and 1 Co at 2.47 Å [cuboctahedron]", "Ni5": "2 Co at 2.46 and 2.49 Å, 8 Ni at 2.46 to 2.50 Å and 2 As at 2.47 and 2.48 Å", "Ni7": "10 Ni at 2.45 to 2.49 Å, 1 Co at 2.49 Å and 1 As at 2.49 Å", "As": "2 Co at 2.47 Å and 10 Ni (2 at 2.47, 2 at 2.48 and 6 at 2.49 Å) [AsCo₂Ni₁₀ anticuboctahedron]"}, "lowest_mixture_of_other_formulas": [{"formula": "CoNi8", "space_group": "I4/mmm", "share_of_atoms": 0.562, "formation_energy_eV_per_atom": -0.007, "structure_is_from": "Alexandria"}, {"formula": "Ni", "share_of_atoms": 0.225}, {"formula": "Ni12As5", "space_group": "I4/m", "share_of_atoms": 0.212, "formation_energy_eV_per_atom": -0.224, "structure_is_by_analogy": true}], "energy_above_that_mixture_meV_per_atom": 53}, "structure": {"cell": {"a": 8.099, "b": 4.941, "c": 8.578}, "sites": [["Co", "2a", 0, 0, 0], ["Ni", "2b", 0.5, 0, 0.1689], ["Ni", "2b", 0.5, 0, 0.6694], ["Ni", "4c", 0.2524, 0, 0.336], ["Ni", "4c", 0.2521, 0, 0.837], ["Ni", "4d", 0, 0.2489, 0.7521], ["Ni", "4e", 0.5, 0.2494, 0.4192], ["Ni", "8f", 0.2513, 0.2484, 0.0863], ["As", "2a", 0, 0, 0.5016]], "relaxed_in": "r²SCAN", "before_relaxation": {"source": "a calculated one from the Alexandria database", "space_group": "Amm2", "cell": {"a": 8.181, "b": 4.988, "c": 8.675}, "sites": [["Co", "2a", 0, 0, 0], ["Ni", "2b", 0.5, 0, 0.1678], ["Ni", "2b", 0.5, 0, 0.6678], ["Ni", "4c", 0.252, 0, 0.334], ["Ni", "4c", 0.252, 0, 0.8353], ["Ni", "4d", 0, 0.2488, 0.7516], ["Ni", "4e", 0.5, 0.249, 0.4184], ["Ni", "8f", 0.2508, 0.2481, 0.0848], ["As", "2a", 0, 0, 0.5003]]}}, "notes_on_the_results": {"notes": ["The formation energy is relative to ferromagnetic fcc Co (lower in r²SCAN than its usual form), ferromagnetic fcc Ni and black As (not its usual form).", "The relaxed crystal is itself among the listed phases, one from Alexandria."]}, "run_times": {"relaxation_and_ground_state": ["The learned potential PET-OMat, first guess at the structure, which DFT may not use (16 atoms): 8 s on 4 vCPUs (Intel Xeon).", "r²SCAN single point, 34 runs (16 atoms): from 51 s (180 k-points, light settings) to 3.3 min (180 k-points, spin-polarised, light settings) on 4 vCPUs (Intel Xeon), summing to 64 min.", "r²SCAN single point, 24 runs (spin-polarised): from 23 s to 4.5 min (both of those: 32 atoms, 90 k-points, light settings) on 16 vCPUs, summing to 32 min.", "r²SCAN relaxation, 3 runs (16 atoms, 256 k-points, spin-polarised): from 45 s (6 steps) to 99 s (5 steps) on 16 vCPUs, summing to 3.1 min.", "r²SCAN single point with band energies (16 atoms, 1,296 k-points, bands at 233 k-points, spin-polarised): 3.1 min on 16 vCPUs (Intel Xeon).", "Together these used 14 vCPU-hours."]}}